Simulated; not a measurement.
{"formula": "Ba4PtAg", "space_group": "P4/mmm", "property": "electric field gradients and quadrupole couplings", "method": {"name": "r²SCAN", "program": "dft", "known_error": "These runs use's own PAW data, which differ from the ground state's."}, "notes": ["The gradients are for atoms at rest. Vzz is the tensor's principal value of largest size. A coupling is the size of eQVzz/h, for the isotope's tabulated quadrupole moment Q (Stone, IAEA, INDC(NDS)-0833, 2021).", "Spin–orbit coupling is left out, which can move the gradients at and beside Pt. In our tests it moved some heavy elements' by next to nothing, and Bi's in Bi₂Se₃ by over half.", "We haven't compared a gradient at Pt with measurement, so the known error doesn't cover it."], "caution": "Some of these results are doubtful; see the notes after them.", "structure": {"cell": {"a": 5.541, "c": 7.916}, "sites": [["Ba", "4i", 0, 0.5, 0.236], ["Pt", "1a", 0, 0, 0], ["Ag", "1d", 0.5, 0.5, 0.5]], "relaxed_in": "r²SCAN", "starting_structure": "a calculated one from the Alexandria database"}, "values": {"sites": {"Ba": {"Vzz_1e21_V_per_m2": 1.75, "asymmetry": 0.73, "isotope": "137Ba", "quadrupole_coupling_size_MHz": 9.96, "highest_NQR_line_MHz": 5.41}, "Pt": {"Vzz_1e21_V_per_m2": -1.31, "asymmetry": 0.0, "Vzz_axis": "along c"}, "Ag": {"Vzz_1e21_V_per_m2": 0.27, "asymmetry": 0.0}}}, "ground_state": {"method": "r²SCAN", "program": "dft", "energy_above_hull_meV_per_atom": 71, "magnetic_order": "none"}, "notes_on_the_results": {"notes": ["By Löwdin's projections in the DFT code, Pt's d orbitals hold 9.19 electrons, and dxy + dx²−y² − (dxz + dyz)/2 − dz² is −0.02, with z along the axis of Vzz. These counts move charge from anions to cations, so they compare only between sites with like neighbours, and to about 0.03 electron. A positive imbalance makes Vzz more positive, but uneven p orbitals, which aren't counted, often outweigh it.", "The gradient at Pt is what is left of large parts that cancel.", "At Ba and Ag, a coarser mesh of k-points may change the gradient by up to a quarter, or by 0.04 × 10²¹ V/m² where it is small."]}, "run_times": {"this_property": ["r²SCAN single point with electric field gradients (6 atoms, 1,694 k-points): 36 s on 4 vCPUs (Intel Xeon).", "r²SCAN single point with electric field gradients on a coarser k-mesh as a check (6 atoms, 768 k-points): 24 s on 4 vCPUs (Intel Xeon).", "r²SCAN single point (6 atoms, 392 k-points): 29 s on 4 vCPUs (Intel Xeon).", "Together these used 5.9 vCPU-minutes."]}}